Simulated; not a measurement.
{"property": "core-level binding energies and their shifts (XPS)", "surface": "bare Ru(0001)", "species": "SiMeCl3 (trichloro(methyl)silane), adsorbed whole. 2 of its Cl are each bonded to 1 Ru of the surface.", "structure_from": "r²SCAN+rVV10 in our DFT code relaxed it, after a search with a learned potential. It's the lowest structure found in which the adsorbate stays whole, but the search also met a lower product of a reaction. In that functional it lies at -0.85 eV from the clean slab and the free adsorbate.", "series": ["Core levels after adsorption of the methylchlorosilanes on bare Ru(0001), changing the number of Cl", "Core levels after adsorption of SiMeCl3 on the close-packed faces of bare metals, changing the metal", "Core levels after adsorption of SiMeCl3 on the metals, nitrides and oxides that meet in selective deposition, changing the surface", "Core levels after adsorption of SiMeCl3 on Ru(0001), changing how the surface is ended"], "slab": "The slab was cut from the bulk crystal, with 4 atomic layers. The lowest 2 are held at the bulk's places. Here its cell has 64 Ru, Si, C, 3 H and 3 Cl in all, on 1.01 nm², which makes 0.99 of the added species per nm².", "definition": "A binding energy is the energy that takes one electron out of that atom's core shell, with the other electrons relaxed and the nuclei held, as in the main line of an X-ray photoelectron spectrum (XPS). It counts from the Fermi level. For a shift from a gas, the clean face's work function is added. A shift is this line less the other, so that a positive one is a higher binding energy. Its initial-state part is the change in the depth of the shell's Kohn–Sham level without a hole, and its final-state part is the rest, which is negative where the hole is better screened. Satellites, multiplets and vibrations are left out.", "method": "Plane-wave PAW DFT in VASP 6.6.1, in r²SCAN, RPBE and PBEsol, all on that one structure, with a cutoff of 450 eV, real-space projectors, Gaussian smearing of 0.15 eV, a shifted 3×3 mesh, and the Coulomb kernel cut off across the vacuum. The PAW files are Ru, Si_GW, C, H and Cl_GW. Each energy is the difference of two self-consistent total energies, with and without the hole (ΔSCF). The hole is spherical and has no spin, and the rest of the core is frozen. The runs have no spin. The electron goes to the Fermi level. Our own classical correction, for a charge and its mirror image with the calculated dipole, takes out the repulsion of the hole's periodic images. Charges are Bader's, from critic2, and count the hole's own. They're only a rough guide to a shift, since a hole makes its atom's basin swell, and the border between two atoms of one element moves easily. So a species' gain of Bader electrons overstates what the hole draws from the slab, most of all where its atom is bonded to the surface. A bond here is a distance within about 0.4 Å of the sum of two covalent radii.", "scale": "The calculation gives only differences, so each functional is made to match one measured line of each element, which no shift depends on: Si 2p3/2 at 107.1 eV in SiH4 gas (our estimate from the 107.3 eV that Ozaki et al., 2016 give for Si 2p, which we take for the doublet's centre); Cl 2p3/2 at 207.39 eV in HCl gas (as given by Beach, 1985); C 1s at 290.84 eV in CH4 gas (as given by Wang and Chong, 2025); Ru 3d5/2 at 280 eV from the Fermi level in ruthenium (as given by the X-Ray Data Booklet).", "known_errors": "Our lab check was on faces of metals, clean and with atoms or small molecules. r²SCAN missed 19 measured shifts of the substrate's own top atoms by 0.07 eV on average, or 20% of their mean size (RPBE by 0.06 eV and PBEsol by 0.06 eV), and by 0.1 at most, and had the right sign in 15 of the 15 of 0.2 eV or more. It missed 34 binding energies by 0.20 eV on average, or 0.05% (RPBE by 0.26 eV and PBEsol by 0.27 eV), and by 0.7 at most. In a change of those from one species or surface to another it missed by 0.29 eV, or 23% of the changes' mean size. That met our own marks. It had no case like this one, with such a species on this sort of substrate, so these values' errors may be larger. On the molecules by which we chose the PAW files, r²SCAN's shifts differed on average from those of all-electron PySCF, whose whole core relaxes, by 0.18 eV for Si (7%; 6 molecules; 0.11 eV in the final-state part alone), 0.09 eV for Cl (3%; 7 molecules; 0.03 eV in the final-state part alone), 0.05 eV for C (1%; 10 molecules; 0.03 eV in the final-state part alone) and 0.34 eV for Ru (5%; 3 molecules; 0.07 eV in the final-state part alone). In tests on Al, Cu or Ru, a line moved by 0.02 eV on average and 0.07 at most with the holes twice as far apart, at the same coverage (6 holes, in PBEsol); by 0.01 eV on average and 0.02 at most with a finer k-mesh (6 holes, in PBEsol); by 0.04 eV on average and 0.14 at most with a cutoff of 600 eV and exact projectors (6 holes, in r²SCAN). At the top of a tall species the holes' distance moved one by 0.11 eV. No thicker slab of a metal was tested. No shift of a surface species from a free molecule was checked against measurements, and such a one also has the error of the face's vacuum level. The lines are for this coverage, and include the field of the species in the other cells. In three PBEsol tests outside metals, a quarter of the coverage moved a line by 0.14 to 0.37 eV, or 14 to 27% of the species' change to the vacuum level. A line also depends on its structure: bonds 0.02 Å shorter moved one molecule's Hf 4f by 0.22 eV.", "substrate": {"about": "Its own lines are of a hole in a supercell of 96 atoms of the bulk crystal, at the slab's calculated lattice. The scales' crystals have lattices of their own, so even a pure metal's line can differ a little from the one that sets its scale.", "binding_energy_eV": {"Ru 3d5/2": {"r²SCAN": 279.99, "RPBE": 280.0, "PBEsol": 279.99}}, "clean_face's_work_function_eV": {"r²SCAN": 5.05, "RPBE": 4.87, "PBEsol": 5.17}, "work_function_with_the_species_in_r²SCAN_eV": 4.11}, "lines": [{"line": "Si 2p3/2", "atom": "Si1", "which_is": "Si in SiMeCl3, bonded to C and 3 Cl", "atoms_like_it_with_itself": 1, "bond_lengths_ang": {"C": [1.83], "Cl": [2.03, 2.07, 2.07]}, "height_over_the_clean_face's_outermost_heavy_atom_ang": 3.6, "binding_energy_eV": {"r²SCAN": 102.9, "RPBE": 102.65, "PBEsol": 102.59}, "shifts": [{"from": "free SiMeCl3's Si bonded to C and 3 Cl", "eV": {"r²SCAN": -1.21, "RPBE": -1.41, "PBEsol": -1.24}, "initial-state_part_in_r²SCAN_eV": 1.33, "final-state_part_in_r²SCAN_eV": -2.54}], "in_r²SCAN": {"bader_charge_without_and_with_the_hole_e": [2.82, 1.86], "species'_gain_of_bader_electrons_with_the_hole": 0.75, "correction_for_the_hole's_images_already_included_eV": -0.02}}, {"line": "Cl 2p3/2", "atom": "Cl2", "which_is": "Cl in SiMeCl3, bonded to Si, and to Ru of the surface", "atoms_like_it_with_itself": 2, "bond_lengths_ang": {"Si": [2.07], "surface Ru": [2.62]}, "height_over_the_clean_face's_outermost_heavy_atom_ang": 2.6, "binding_energy_eV": {"r²SCAN": 200.43, "RPBE": 200.33, "PBEsol": 200.26}, "shifts": [{"from": "free SiMeCl3's Cl bonded to Si", "eV": {"r²SCAN": -0.8, "RPBE": -0.98, "PBEsol": -0.83}, "initial-state_part_in_r²SCAN_eV": 1.79, "final-state_part_in_r²SCAN_eV": -2.59}], "in_r²SCAN": {"bader_charge_without_and_with_the_hole_e": [-0.73, -0.14], "species'_gain_of_bader_electrons_with_the_hole": 0.47, "correction_for_the_hole's_images_already_included_eV": -0.03}}, {"line": "C 1s", "atom": "C3", "which_is": "C in SiMeCl3, bonded to 3 H and Si", "atoms_like_it_with_itself": 1, "bond_lengths_ang": {"H": [1.09, 1.09, 1.1], "Si": [1.83]}, "height_over_the_clean_face's_outermost_heavy_atom_ang": 3.6, "binding_energy_eV": {"r²SCAN": 284.77, "RPBE": 284.74, "PBEsol": 284.64}, "shifts": [{"from": "free SiMeCl3's C bonded to 3 H and Si", "eV": {"r²SCAN": -1.08, "RPBE": -1.22, "PBEsol": -1.11}, "initial-state_part_in_r²SCAN_eV": 1.05, "final-state_part_in_r²SCAN_eV": -2.13}], "in_r²SCAN": {"bader_charge_without_and_with_the_hole_e": [-0.87, -1.47], "species'_gain_of_bader_electrons_with_the_hole": 0.44, "correction_for_the_hole's_images_already_included_eV": -0.09}}, {"line": "Cl 2p3/2", "atom": "Cl4", "which_is": "Cl in SiMeCl3, bonded to Si", "atoms_like_it_with_itself": 1, "bond_lengths_ang": {"Si": [2.03]}, "height_over_the_clean_face's_outermost_heavy_atom_ang": 5.5, "doubt": "With a hole in every cell the work function is under 2 eV, so the species probably draws too many electrons. In one such test, putting the holes twice as far apart cut those by 30%, and the line by 0.11 eV. The hole draws much of an electron from the slab, although it lies over 4 Å above the surface. That state may be weak in a spectrum, whose main line would then lie higher.", "binding_energy_eV": {"r²SCAN": 200.74, "RPBE": 200.6, "PBEsol": 200.49}, "shifts": [{"from": "free SiMeCl3's Cl bonded to Si", "eV": {"r²SCAN": -0.5, "RPBE": -0.72, "PBEsol": -0.6}, "initial-state_part_in_r²SCAN_eV": 1.29, "final-state_part_in_r²SCAN_eV": -1.79}], "in_r²SCAN": {"bader_charge_without_and_with_the_hole_e": [-0.74, -0.1], "species'_gain_of_bader_electrons_with_the_hole": 0.64, "correction_for_the_hole's_images_already_included_eV": -0.18}}, {"line": "Ru 3d5/2", "atom": "Ru5", "which_is": "surface Ru bonded to 9 Ru, and to Cl of the species", "atoms_like_it_with_itself": 2, "bond_lengths_ang": {"Ru": "2.60 to 2.74", "species Cl": [2.62]}, "height_over_the_clean_face's_outermost_heavy_atom_ang": 0.0, "binding_energy_eV": {"r²SCAN": 279.69, "RPBE": 279.69, "PBEsol": 279.73}, "shifts": [{"from": "the substrate's own line", "eV": {"r²SCAN": -0.31, "RPBE": -0.3, "PBEsol": -0.26}, "initial-state_part_in_r²SCAN_eV": -0.25, "final-state_part_in_r²SCAN_eV": -0.06}], "in_r²SCAN": {"bader_charge_without_and_with_the_hole_e": [0.01, -0.25], "correction_for_the_hole's_images_already_included_eV": 0.0}}], "agreement_of_the_functionals": {"shifts_whose_sign_they_agree_on": 5, "shifts_whose_sign_they_disagree_on": 0, "their_mean_span": "0.16 eV, or 21% of the shifts' mean size"}, "clean_face's_top_atoms'_binding_energies_in_r²SCAN_eV": ["Ru bonded to 9 Ru, 0.0 Å deep: 279.65", "Ru bonded to 12 Ru, 2.0 Å deep: 280.16"], "structure": {"about": "In Å, with z along the outward normal. The atoms with lines are numbered, and the rest of the species and the slab's nearest atoms follow.", "cell_ang": [[10.788, 0.0, 0.0], [-5.394, 9.343, 0.0], [0.0, 0.0, 22.0]], "atoms": ["Si1 0.00 0.00 0.00", "Cl2 -1.52 1.03 -0.96", "C3 1.58 0.92 0.00", "Cl4 -0.65 -0.38 1.89", "Ru5 0.13 -1.50 -3.56", "H 1.45 1.88 0.51", "H 1.92 1.12 -1.03", "H 2.35 0.34 0.51", "Cl 0.15 -1.83 -0.96", "Ru 0.13 -3.05 -5.65", "Ru -1.22 -0.71 -5.63", "Ru 1.48 -0.71 -5.65", "Ru -1.23 0.86 -3.56", "Ru 1.50 0.86 -3.61", "Ru 1.49 -3.85 -3.61", "Ru 2.85 -1.49 -3.61", "Ru -1.24 -3.85 -3.61", "Ru -2.60 -1.51 -3.61", "Ru 2.82 3.18 -3.60", "Ru 4.17 0.84 -3.60", "Ru 2.81 -6.14 -3.61"]}, "run_times": ["the ground state of a slab in VASP, in PBEsol and then RPBE and then r²SCAN (72 atoms): 1,379 s on 16 vCPUs (Intel Xeon).", "a core hole of a slab in VASP, in PBEsol and then RPBE and then r²SCAN, 5 runs (72 atoms): 1,339 to 2,417 s each on 16 vCPUs (AMD EPYC, Intel Xeon)."]}